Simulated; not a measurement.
{"material": "amorphous Ti₇₀Zr₃₀ oxide", "family": "amorphous high-κ oxides", "design": {"base": "Ti", "second": "Zr", "second_percent": 30, "third": null, "third_percent": 0, "fourth": null, "fourth_percent": 0, "nitrogen": 0}, "nominal_atomic_percent": {"O": 66.67, "Ti": 23.33, "Zr": 10.0}, "method": "One cell of this glass, which learned potentials quenched from the melt and DFT then relaxed. One cell's values scatter about the glass's. Springs kept the hot anions from pairing. So fast a quench leaves more disorder than a real glass has, and the composition may really crystallise or unmix. VASP then calculated the cells in r²SCAN+rVV10 at one k-point, without spin. A cell counts as relaxed if no force is over 0.15 eV/Å. A learned potential proposes how the ions follow a strain or a field, and directions in which it slides are pinned. That can leave one cell's modulus a fifth too high. The moduli are Voigt's averages, an upper bound. Neighbours are counted within 1.32 times the cation's usual distance to its three nearest anions, and their means are over the cations. The mean bond length averages each kind of bond's median. The formation energy is from the elements' crystals and molecules, whose runs had their own cutoff and k-meshes, with no correction. The electrons' responses are plain r²SCAN's. The spectrum is of independent electrons on a finer mesh, with the empty bands raised by HSE06's shift. Tauc's line is fitted where α is 30,000 to 200,000 per cm, and no gap is given where it ends well below the cells' lowest transitions. The index is at 633 nm, from ε∞ in a finite field, with that spectrum's dispersion.", "check_against_measurements": {"summary": "Against measurements on dense films and bulk glasses of oxides and oxynitrides, this method's mean error, and its root-mean-square error in a change, were: density 1% low and 5% (45 cases); Young's modulus 18% low and 21% (29 cases); index 1% high and 3% (34 cases); dielectric constant κ 3% low and 37% (76 cases); Tauc gap 13% low and 23% (31 cases, and 1 with no value). Over amorphous materials of all sorts, they were 1% high and 2% for 50 bond lengths, and 1% high and 13% for 53 coordination numbers. No formation energy or thermal conductivity was compared.", "properties": {"density": {"bar": "met", "least_change_taken_as_resolved": "12%"}, "Young's modulus": {"bar": "missed, with an error in a change of 21% (23% among films), against a bar of 11% and 64% for predicting no change", "least_change_taken_as_resolved": "26%"}, "refractive index": {"bar": "missed, with an error in a change of 4.1% among films, against a bar of 3.5% and 19% for predicting no change", "least_change_taken_as_resolved": "7%"}, "dielectric constant κ": {"bar": "missed, with an error in a change of 37% (45% among films), against a bar of 15% and 90% for predicting no change", "least_change_taken_as_resolved": "57%"}, "Tauc gap": {"bar": "missed, with an error in a change of 23%, against a bar of 9% and 39% for predicting no change", "least_change_taken_as_resolved": "26%"}, "mean bond length": {"bar": "missed, with an error in a change of 2.7% among films, against a bar of 2% and 22% for predicting no change", "least_change_taken_as_resolved": "4%"}, "mean coordination number": {"bar": "missed, with an error in a change of 13% (15% among films), against a bar of 10% and 69% for predicting no change", "least_change_taken_as_resolved": "17%"}}}, "known_limit": "In the comparison with measurements, five of nine films with much La or Zr had a calculated κ of 1.6 to 1.8 times the measured one, though two of LaLuO₃ had a third too little. So a rise in κ that comes from adding either may not be real.", "atoms_in_the_cell": {"O": 66, "Ti": 23, "Zr": 10}, "density_g_per_cm3": 4.399, "youngs_modulus_gpa": 129.972, "mean_coordination": 6.091, "mean_bond_length_angstrom": 2.02, "formation_energy_ev_per_atom": -3.42, "bulk_modulus_gpa": 109.559, "shear_modulus_gpa": 49.902, "failures": [], "structure_from_the_learned_potential": {"cubic_cell_side_angstrom": 10.489, "positions_angstrom": {"O": [[7.305, 0.78, 0.306], [3.374, 3.232, 8.529], [1.827, 5.333, 8.756], [0.533, 7.315, 9.471], [2.293, 0.614, 2.38], [8.107, 3.346, 1.551], [1.829, 7.938, 1.416], [1.222, 9.46, 4.461], [0.506, 6.119, 3.294], [10.3, 9.369, 2.356], [2.046, 9.178, 7.687], [4.781, 1.215, 9.288], [8.075, 5.377, 10.06], [3.401, 5.914, 2.146], [5.636, 5.322, 7.985], [3.236, 4.382, 5.974], [1.25, 6.756, 6.726], [9.712, 1.468, 1.039], [6.429, 8.898, 5.332], [4.631, 6.637, 4.774], [10.19, 3.71, 9.871], [9.556, 9.6, 10.322], [0.336, 0.547, 6.187], [7.205, 1.012, 7.427], [9.042, 2.363, 6.218], [1.454, 9.784, 10.338], [6.021, 5.054, 1.67], [10.361, 1.358, 3.687], [2.481, 1.669, 5.14], [5.198, 2.765, 7.131], [7.506, 8.629, 1.364], [3.402, 7.945, 9.618], [1.276, 3.115, 7.119], [5.726, 7.138, 0.007], [1.826, 1.615, 9.772], [1.637, 3.594, 3.626], [3.48, 8.676, 2.964], [5.513, 0.994, 5.52], [9.655, 5.583, 8.114], [4.549, 3.865, 3.257], [7.597, 5.921, 3.309], [7.391, 3.528, 8.303], [5.645, 10.035, 3.205], [4.404, 9.839, 0.501], [9.479, 6.877, 0.964], [7.189, 7.265, 7.633], [9.124, 7.537, 5.306], [9.547, 1.357, 8.862], [3.293, 0.8, 7.335], [8.043, 4.926, 6.202], [9.409, 3.66, 3.811], [5.595, 7.344, 2.645], [2.744, 3.364, 1.42], [7.251, 2.171, 4.143], [6.066, 3.034, 10.444], [4.774, 1.871, 1.807], [8.254, 0.27, 2.991], [5.897, 4.582, 5.218], [4.132, 4.595, 10.215], [5.135, 9.469, 8.102], [0.113, 4.702, 5.593], [3.807, 6.899, 7.33], [8.977, 9.349, 7.609], [3.68, 9.349, 5.387], [8.494, 10.222, 5.353], [1.014, 5.17, 0.785]], "Ti": [[7.78, 5.387, 7.9], [1.755, 5.124, 2.46], [2.28, 10.17, 6.044], [5.214, 3.649, 8.894], [10.014, 5.622, 10.062], [4.774, 3.799, 1.289], [0.742, 5.091, 7.238], [0.22, 0.755, 10.189], [5.445, 0.698, 7.356], [5.455, 0.856, 0.471], [8.445, 10.074, 1.239], [8.705, 2.314, 2.867], [9.212, 0.627, 7.163], [1.809, 9.426, 2.683], [8.036, 8.458, 6.35], [4.562, 5.503, 6.238], [2.085, 7.339, 8.203], [4.944, 8.524, 4.157], [6.774, 0.221, 4.374], [9.946, 10.176, 4.136], [0.256, 8.267, 0.498], [3.063, 2.687, 6.81], [5.614, 5.461, 3.528]], "Zr": [[8.313, 2.795, 10.146], [7.358, 6.616, 1.28], [9.352, 5.745, 4.346], [0.368, 2.686, 5.206], [7.085, 2.977, 6.067], [2.005, 3.674, 10.031], [3.165, 10.195, 9.268], [5.291, 7.512, 8.586], [3.987, 7.63, 1.233], [3.123, 2.253, 3.203]]}}, "structure_relaxed_by_dft": {"cubic_cell_side_angstrom": 10.503, "positions_angstrom": {"O": [[7.29, 0.786, 0.303], [3.372, 3.238, 8.562], [1.791, 5.348, 8.792], [0.539, 7.345, 9.467], [2.303, 0.59, 2.422], [8.084, 3.337, 1.55], [1.834, 7.974, 1.401], [1.188, 9.489, 4.491], [0.505, 6.135, 3.324], [10.316, 9.364, 2.345], [2.084, 9.18, 7.694], [4.783, 1.193, 9.336], [8.112, 5.33, 10.049], [3.385, 5.912, 2.172], [5.658, 5.338, 7.981], [3.234, 4.388, 5.98], [1.272, 6.76, 6.729], [9.732, 1.474, 1.068], [6.445, 8.909, 5.334], [4.639, 6.643, 4.782], [10.218, 3.71, 9.892], [9.561, 9.632, 10.331], [0.398, 0.607, 6.328], [7.213, 0.996, 7.491], [9.045, 2.348, 6.208], [1.433, 9.806, 10.323], [5.994, 5.081, 1.662], [10.365, 1.317, 3.733], [2.498, 1.676, 5.161], [5.197, 2.758, 7.167], [7.533, 8.621, 1.381], [3.405, 7.928, 9.63], [1.294, 3.141, 7.136], [5.756, 7.156, 0.001], [1.819, 1.617, 9.808], [1.644, 3.592, 3.64], [3.484, 8.646, 2.974], [5.579, 1.022, 5.548], [9.685, 5.593, 8.104], [4.566, 3.855, 3.255], [7.61, 5.899, 3.287], [7.408, 3.548, 8.275], [5.633, 10.052, 3.227], [4.373, 9.811, 0.522], [9.496, 6.887, 0.918], [7.206, 7.272, 7.626], [9.124, 7.562, 5.278], [9.527, 1.385, 8.891], [3.291, 0.811, 7.361], [8.069, 4.927, 6.186], [9.449, 3.655, 3.782], [5.606, 7.344, 2.657], [2.75, 3.372, 1.425], [7.287, 2.166, 4.141], [6.075, 3.096, 10.426], [4.756, 1.88, 1.773], [8.249, 0.262, 2.973], [5.902, 4.58, 5.225], [4.117, 4.643, 10.226], [5.13, 9.476, 8.122], [0.109, 4.693, 5.599], [3.808, 6.889, 7.354], [9.015, 9.365, 7.6], [3.687, 9.385, 5.386], [8.518, 10.254, 5.354], [1.014, 5.185, 0.798]], "Ti": [[7.809, 5.391, 7.896], [1.741, 5.131, 2.483], [2.284, 10.211, 6.066], [5.21, 3.696, 8.903], [10.07, 5.643, 10.053], [4.766, 3.816, 1.269], [0.762, 5.1, 7.225], [0.202, 0.777, 10.203], [5.466, 0.693, 7.397], [5.432, 0.798, 0.49], [8.421, 10.096, 1.21], [8.728, 2.309, 2.846], [9.246, 0.649, 7.176], [1.828, 9.415, 2.721], [8.055, 8.476, 6.354], [4.559, 5.512, 6.231], [2.092, 7.346, 8.225], [4.949, 8.537, 4.161], [6.797, 0.228, 4.38], [9.926, 10.14, 4.08], [0.261, 8.301, 0.487], [3.074, 2.694, 6.838], [5.625, 5.463, 3.522]], "Zr": [[8.316, 2.847, 10.134], [7.377, 6.608, 1.26], [9.347, 5.731, 4.363], [0.376, 2.678, 5.225], [7.077, 2.972, 6.063], [1.993, 3.679, 10.056], [3.15, 10.212, 9.277], [5.306, 7.517, 8.592], [3.987, 7.619, 1.222], [3.131, 2.263, 3.205]]}}, "run_times": ["melt and quench on the learned potential PET-MAD-S 1.6 (with VASP's single points, to correct its pressure), 5 runs (99 to 102 atoms): 5,714 to 7,668 s each on 4 vCPUs (AMD EPYC).", "r²SCAN+rVV10 relaxation in VASP, 6 runs (99 to 102 atoms): 330 to 1,988 s each on 16 vCPUs (AMD EPYC, Intel Xeon).", "r²SCAN response to a field in VASP, 4 runs (99 to 102 atoms): 1,062 to 1,463 s each on 16 vCPUs (AMD EPYC, Intel Xeon).", "r²SCAN+rVV10 force constants in VASP, 4 runs (99 to 102 atoms): 502 to 1,420 s each on 16 vCPUs (AMD EPYC).", "r²SCAN+rVV10 elastic constants in VASP, 6 runs (99 to 102 atoms): 657 to 2,928 s each on 16 vCPUs (AMD EPYC, Intel Xeon).", "HSE06 levels in VASP, 4 runs (99 to 102 atoms): 178 to 358 s each on 16 vCPUs (AMD EPYC, Intel Xeon).", "r²SCAN optical spectrum in VASP, 4 runs (99 to 102 atoms): 709 to 1,083 s each on 16 vCPUs (AMD EPYC, Intel Xeon).", "melt and quench on the learned potential PET-MAD-S 1.6 (99 atoms): 8,247 s on 4 vCPUs (AMD EPYC)."]}